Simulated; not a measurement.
{"formula": "InAlAs2", "space_group": "P-4m2", "property": "point defect", "of": {"defect": "Mg on In's site"}, "method": {"name": "DD-RSH-CAM supercell at one k-point, with the atoms held where r²SCAN+rVV10 left them after a search in PBEsol, and corrected for its size", "program": "VASP 6.6.1, with our DFT code for the band gap and the permittivities, and pydefect 0.10.1 for the correction", "known_error": "Four deep acceptors' levels were 0.4 to 1.2 eV deeper than measured."}, "notes": ["Charges from +1 to −1 were calculated, in a supercell of 48 atoms whose images lie 11.0 Å apart. There, at one mean-value k-point, away from Γ, VASP relaxed eight defect structures with PBEsol, and then, with r²SCAN+rVV10, the best at each charge that the defect held. A relaxation stops, often at its first step in the second functional, once it is predicted to gain under 4 meV more in the first or 8 meV in the second, and that gain is counted. One that runs out of steps may have up to 50 meV left. The size correction (after Kumagai and Oba) uses a static permittivity of 12.1 to 12.3 by axis.", "Only the nearest neighbours are listed, so longer bonds may be left out.", "The remaining notes are on the crystal's structure and ground state.", "The gap in r²SCAN+rVV10 is typically 20 to 30% too narrow, by our tests."], "caution": "Some of these results are doubtful; see the notes after them.", "values": {"host_band_gap_eV": 1.68, "stable_charges": [0, -1], "transition_levels": [{"charges": "0/-1", "above_valence_band_eV": null, "below_conduction_band_eV": null}]}, "structure": {"cell": {"a": 4.144, "c": 5.875}, "sites": [["In", "1a", 0, 0, 0], ["Al", "1c", 0.5, 0.5, 0.5], ["As", "2g", 0, 0.5, 0.2714]], "relaxed_in": "r²SCAN+rVV10", "starting_structure": "a calculated one, made by putting other elements into a structure from the Materials Project or the Crystallography Open Database and relaxing it with the learned potential PET-OMat"}, "ground_state": {"method": "r²SCAN+rVV10", "program": "our DFT code", "energy_above_hull_meV_per_atom": 12, "magnetic_order": "none"}, "notes_on_the_results": {"notes": ["VASP then ran DD-RSH-CAM on two of the defect's structures and on the perfect cell, with the atoms held. Those are the states that were stable in r²SCAN or might become so, and the hybrid hasn't tested any other charge. The valence-band top is the perfect cell's highest level, moved by r²SCAN's step from its k-point to the true top, and the gap of 1.7 eV is DD-RSH-CAM's by our DFT code. DD-RSH-CAM's share of exact exchange falls from 100% at short range to 10% at long range, which is the inverse of the crystal's electronic permittivity, and is half way between at 0.4 Å.", "A carrier is widely spread in the hybrid. In so small a cell its exchange with itself and the size correction then make its level too deep, so that isn't settled. In our tests such acceptors came out 0.15 to 0.35 eV deeper than measured.", "As the Fermi level rises through the gap, the defect's charge goes from 0 to −1. (0/−1) isn't settled, and came out 0.07 eV above the valence-band top and 1.60 eV below the conduction-band bottom. No positive state was found to be stable in the gap.", "Counting from the valence-band top, the study from r²SCAN+rVV10's energies, in HSE06's gap of 1.5 eV, has (0/−1) shallow, about 0.036 eV from the valence-band top by a hydrogen-like model.", "At a charge of −1, it has 4 As at 2.56 Å, where In had 4 As at 2.61 Å. At a charge of 0, with one unpaired electron and 63% of the atoms' spin on four As, it has 4 As at 2.54 to 2.61 Å, where In had 4 As at 2.61 Å.", "At a charge of 0 a carrier has a wide orbital, which in so small a cell gains up to 0.18 eV too much by exchange with itself, so it may be bound that much less.", "The remaining notes are on the crystal's structure and ground state.", "Another structure of this formula, one from Alexandria in space group I-42d, lies 12 meV per atom below the crystal."]}, "run_times": {"this_property": ["Our DFT code, r²SCAN DFPT permittivity and Born charges with their ground state (4 atoms, 216 k-points, 1,000-point k-mesh for the density and further k-points of its own for the field's response): 91 s on 4 vCPUs (AMD EPYC).", "Our DFT code, RPA@r²SCAN dielectric matrix at one q-point with its ground state (4 atoms, 4 k-points, 906 empty bands, 150 eV screening cutoff): 3 s on 16 vCPUs (AMD EPYC).", "Our DFT code, DD-RSH-CAM single point (4 atoms, 245 k-points): 14 s on 16 vCPUs (AMD EPYC).", "Our DFT code, DD-RSH-CAM's screened stand-in single point with band energies (4 atoms, 245 k-points, bands at 4 k-points): 40 s on 16 vCPUs (AMD EPYC).", "Our DFT code, r²SCAN single point, 2 runs (4 atoms): 4 s (96 k-points) and 5 s (392 k-points) on 4 vCPUs (AMD EPYC).", "Our DFT code, r²SCAN single point with band energies, 3 runs (4 atoms): from 3 s (96 k-points, bands at 14 k-points) to 5 s (96 k-points, bands at 78 k-points) on 4 vCPUs (AMD EPYC), summing to 12 s.", "Our DFT code, HSE06 single point with band energies (4 atoms, 245 k-points, bands at 4 k-points): 38 s on 16 vCPUs (AMD EPYC).", "Our DFT code, r²SCAN DFPT Γ-point phonons, permittivity and Born charges with their ground state (4 atoms, 216 k-points, 1,000-point k-mesh for the density and further k-points of its own for the field's response): 79 s on 4 vCPUs (Intel Xeon 6975P-C).", "pydefect, finite-size charge corrections, 8 runs: 2 to 3 s each on 4 vCPUs (AMD EPYC), summing to 22 s.", "Its runs, timed or not, include those on the perfect crystal, and the semilocal search for the defect's structures."]}}